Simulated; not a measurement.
{"formula": "Rb2CoVS4", "space_group": "Fddd", "property": "effective masses", "method": {"name": "r²SCAN+rVV10 without spin–orbit coupling or phonons, as the bare bands' conductivity masses, averaged over each edge's carriers at 300 K", "program": "The DFT code and BoltzTraP2 26.3.1"}, "notes": ["A carrier's mass is the harmonic mean over directions.", "The distance to the next band is the least at one k-point, among the states within 0.1 eV of the edge.", "The masses are averaged over magnetic domains.", "The moments are held in their order, which a real crystal may have lost at 300 K. Another order, even of nearly the same energy, can halve or double a heavy mass.", "Values are capped at 50 mₑ. A heavier mass is only rough, and the interpolation's noise can make it far too light.", "The remaining notes are on the crystal's structure and ground state.", "r²SCAN's large moments can open a gap in a chalcogenide or pnictide of Fe, Co or Ni that is really a metal, as FeSe is, though a real gap may also be over twice as wide.", "r²SCAN+rVV10 can choose the wrong magnetic order, or give one to a crystal that really has none."], "caution": "Some of these results are doubtful; see the notes after them.", "values": {"electron_mass_mₑ": 20, "electron_masses_by_direction_mₑ": {"along a": 7.8, "along c": "over 50", "along b": "over 50"}, "electron_density_of_states_mass_mₑ": 16, "effective_density_of_conduction_states_at_300_K_per_cm3": 1.5e+21, "distance_to_the_next_conduction_band_of_its_spin_eV": 0.0, "hole_mass_mₑ": 3.3, "hole_masses_by_direction_mₑ": {"along a": 1.2, "along c": 17, "along b": "over 50"}, "hole_density_of_states_mass_mₑ": 5.2, "effective_density_of_valence_states_at_300_K_per_cm3": 3e+20, "distance_to_the_next_valence_band_of_its_spin_eV": 0.0}, "structure": {"origin_choice": 2, "cell": {"a": 5.403, "b": 13.149, "c": 23.336}, "sites": [["Rb", "16g", 0.125, 0.125, 0.4476], ["Co", "8a", 0.125, 0.125, 0.125], ["V", "8b", 0.125, 0.125, 0.625], ["S", "32h", 0.1165, 0.2804, 0.9276]], "relaxed_in": "r²SCAN+rVV10", "starting_structure": "a calculated one from the Alexandria database"}, "ground_state": {"method": "r²SCAN+rVV10", "program": "dft", "energy_above_hull_meV_per_atom": 0, "magnetic_order": "antiferromagnetic", "kind_of_order_is_decided_in_this_method": false}, "notes_on_the_results": {"notes": ["Electrons: 7.80 mₑ along a, 60 along c and 300 along b, with a harmonic mean of 20.2. Their density-of-states mass, with all bands and valleys, is 15.5 mₑ. At the edge's own wavevector, the next band of its spin lies 0.04 eV higher. Among the states within 0.1 eV of the edge, that vertical distance falls to zero.", "Holes: 1.18 mₑ along a, 16.8 along c and 5000 along b, with a harmonic mean of 3.30. Their density-of-states mass, with all bands and valleys, is 5.18 mₑ. At the edge's own wavevector, the next band of its spin lies 0.06 eV lower. Among the states within 0.1 eV of the edge, that vertical distance falls to zero.", "The gap of these bands, 0.77 eV, is well under HSE06's, 1.73, but HSE06 can overstate the gaps of such compounds, so either may be the nearer.", "The magnetic cell is twice as large as the crystal's primitive cell. That folds the bands, so the next band can be the same one, brought from another wavevector.", "The remaining notes are on the crystal's structure and ground state.", "The magnetic order is undecided, since the lowest states are too close to rank with confidence.", "The gap depends on the order: in r²SCAN+rVV10 and on the same k-points, another state, with a net moment of 2.0 μB per formula unit, has a gap that is 0.09 eV narrower.", "In its magnetic order, a distortion strains the crystal by up to 0.7% and shifts atoms by up to 0.04 Å, which is averaged out in the structure that is given."], "on_the_method": {"known_error": "We have no test on magnets or on bands as narrow as its electrons' and holes', whose masses depend strongly on the functional, and whose real carriers often hop as small polarons."}}, "run_times": {"this_property": ["r²SCAN+rVV10 single point with band energies, 5 runs (32 atoms, 80 k-points, spin-polarised): from 85 s (bands at 26 k-points) to 5.8 min (bands at 320 k-points) on 16 vCPUs (Intel Xeon), summing to 18 min.", "BoltzTraP2, band interpolation and Boltzmann transport (32 atoms, 24 bands, 225 irreducible k-points): 6 s on 4 vCPUs (AMD EPYC).", "Together these used 4.9 vCPU-hours."]}}